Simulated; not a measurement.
{"formula": "CeBiNpN2", "space_group": "I4mm", "property": "band gap", "method": {"name": "HSE06, without phonons or spin–orbit coupling", "program": "dft", "known_error": "In our tests HSE06 left no gap in two magnets that are measured to have one of about 1 eV or more."}, "notes": ["The calculation keeps the crystal's symmetry, so it could miss a gap that needs orbitals or charges to order, or atoms to pair.", "The remaining notes are on the crystal's structure and ground state.", "r²SCAN leaves the 4f electron of trivalent Ce at the Fermi level, which can make an insulator a metal. A partly filled 4f shell has several states in r²SCAN, and a calculation can end in one that is up to 0.1 eV per atom above the lowest.", "A partly filled 5f shell has several states in r²SCAN, and a calculation can end in one that is up to 0.1 eV per atom above the lowest, with another gap and another ranking of the magnetic orders. In our tests, r²SCAN's volumes for metals with moments on uranium, plutonium or americium ran from 6% too small to 15% too large.", "The ground state's moments on neptunium are the spins alone, without the orbital moments that spin–orbit coupling brings. The real moments on neptunium, and their order, may be quite different, and in many such metals they vanish.", "DFT can miss strong correlation in the 5f bands of neptunium, so the real states at the Fermi level may be quite different.", "r²SCAN can give a metal moments that are too large, or that the real one lacks, and can choose the wrong order."], "values": {"band_gap_eV": 0.0}, "structure": {"cell": {"a": 3.939, "c": 13.669}, "sites": [["Ce", "2a", 0, 0, 0], ["Bi", "2a", 0, 0, 0.3309], ["Np", "2a", 0, 0, 0.6617], ["N", "4b", 0, 0.5, 0.0862]], "relaxed_in": "r²SCAN", "starting_structure": "a calculated one from the Alexandria database"}, "ground_state": {"method": "r²SCAN", "program": "dft", "energy_above_hull_meV_per_atom": 8, "band_gap_eV": 0.0, "band_gap_with_spin_orbit_eV": 0.0, "magnetic_order": "ferromagnetic"}, "notes_on_the_results": {"notes": ["Neither spin has a gap at the Fermi level in HSE06."]}, "run_times": {"this_property": ["HSE06 single point with band energies, 3 runs (5 atoms, 147 k-points, bands at 12 k-points, spin-polarised): 4.5 to 12 min each on 16 vCPUs (Intel Xeon), summing to 29 min.", "PBEsol+U single point, 3 runs (5 atoms, 32 k-points, spin-polarised): 22 to 67 s each on 4 vCPUs (Intel Xeon), summing to 2.0 min.", "PBEsol+U search for the lowest filling of the orbitals (5 atoms, 32 k-points, spin-polarised, light settings): 1.8 min on 4 vCPUs (Intel Xeon).", "HSE06 single point with band energies, with its SCF unconverged, 2 runs (5 atoms, 147 k-points, bands at 12 k-points, spin-polarised): 53 s to 1.9 min each on 16 vCPUs.", "Together these used 8.7 vCPU-hours."]}}